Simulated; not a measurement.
{"formula": "YFeCrO5", "space_group": "P2_1/c", "property": "electric field gradients and quadrupole couplings", "method": {"name": "r²SCAN+U (U = 2.5 eV on Fe and 1 eV on Cr)", "program": "dft", "known_error": "In our tests on 74 crystals, none a known magnet or with a U, 83 quadrupole couplings lay typically 10% from the measured ones, but small ones can be far off, and in four salts with nearly degenerate d orbitals Fe's Mössbauer splittings were mostly 1.6 to 3 times too large."}, "notes": ["The gradients are for atoms at rest. Vzz is the tensor's principal value of largest size. A coupling is the size of eQVzz/h, for the isotope's tabulated quadrupole moment Q (Stone, IAEA, INDC(NDS)-0833, 2021). A site's number counts its element's sites in the structure's order.", "The gradients are those of the magnetic state, whose order, uneven filling of the orbitals or slight distortion can give a site a gradient or an asymmetry that the structure's symmetry forbids. Where it makes a site's atoms differ, the largest is given. An NQR line leaves out the hyperfine field of that order, which would split it.", "The remaining notes are on the crystal's structure and ground state.", "In our tests on oxides, the gap in r²SCAN with a U missed measured ones by 0.5 eV on average, and was about as often too wide as too narrow.", "r²SCAN+U can choose the wrong magnetic order, or give one to a crystal that really has none.", "With a U, an order of the d orbitals can distort a crystal far more than it really does."], "caution": "Some of these results are doubtful; see the notes after them.", "values": {"sites": {"Y": {"Vzz_1e21_V_per_m2": -5.42, "asymmetry": 0.65}, "Fe": {"Vzz_1e21_V_per_m2": 5.15, "asymmetry": 0.49}, "Cr": {"Vzz_1e21_V_per_m2": -7.52, "asymmetry": 0.21, "isotope": "53Cr", "quadrupole_coupling_size_MHz": 27.3, "highest_NQR_line_MHz": 13.7}, "O1": {"Vzz_1e21_V_per_m2": 2.41, "asymmetry": 0.34, "Vzz_axis": "at 34° to its shortest bond (to Cr)", "isotope": "17O", "quadrupole_coupling_size_MHz": 1.49, "highest_NQR_line_MHz": 0.438}, "O2": {"Vzz_1e21_V_per_m2": 3.28, "asymmetry": 0.68, "Vzz_axis": "at 23° to its shortest bond (to Cr)", "isotope": "17O", "quadrupole_coupling_size_MHz": 2.03, "highest_NQR_line_MHz": 0.566}, "O3": {"Vzz_1e21_V_per_m2": -2.82, "asymmetry": 0.88, "Vzz_axis": "at 70° to its shortest bond (to Cr)", "isotope": "17O", "quadrupole_coupling_size_MHz": 1.75, "highest_NQR_line_MHz": 0.472}, "O4": {"Vzz_1e21_V_per_m2": -2.02, "asymmetry": 0.56, "Vzz_axis": "at 61° to its shortest bond (to Fe)", "isotope": "17O", "quadrupole_coupling_size_MHz": 1.25, "highest_NQR_line_MHz": 0.356}, "O5": {"Vzz_1e21_V_per_m2": -4.3, "asymmetry": 0.4, "Vzz_axis": "at 82° to its shortest bond (to Cr)", "isotope": "17O", "quadrupole_coupling_size_MHz": 2.66, "highest_NQR_line_MHz": 0.775}}}, "structure": {"cell": {"a": 5.745, "b": 7.3, "c": 8.514, "beta": 90.14}, "sites": [["Y", "4e", 0.0028, 0.134, 0.1687], ["Fe", "4e", 0.4955, 0.1101, 0.8543], ["Cr", "4e", 0.2499, 0.5023, 0.9968], ["O", "4e", 0.0096, 0.1615, 0.4427], ["O", "4e", 0.2384, 0.1048, 0.7039], ["O", "4e", 0.2454, 0.6103, 0.8004], ["O", "4e", 0.2665, 0.5013, 0.5024], ["O", "4e", 0.494, 0.648, 0.0724]], "relaxed_in": "r²SCAN+U (U = 2.5 eV on Fe and 1 eV on Cr)", "starting_structure": "a guess, made by putting other elements into another crystal's structure, and relaxing or resizing it with learned potentials"}, "ground_state": {"method": "r²SCAN+U", "program": "dft", "energy_above_hull_meV_per_atom": 10, "magnetic_order": "ferrimagnetic"}, "notes_on_the_results": {"notes": ["By Löwdin's projections, O2's p orbital along the axis of Vzz holds 1.64 electrons, and the two across it 1.71 each on average; O3's p orbital along the axis of Vzz holds 1.72 electrons, and the two across it 1.65 each on average; O5's p orbital along the axis of Vzz holds 1.73 electrons, and the two across it 1.65 each on average. These counts move charge from anions to cations, so they compare only between sites with like neighbours, and to about 0.03 electron. In our tests an imbalance of under 0.2 electron followed the gradient poorly.", "Where the asymmetry is near 1, Vzz's sign and axis say little.", "The remaining notes are on the crystal's structure and ground state.", "The crystal's relaxation began in space group Pbam with 32 atoms in the primitive cell, and didn't keep that symmetry.", "The electrons with a U may settle in several states, and this is the lowest that a search found in this cell."]}, "run_times": {"this_property": ["r²SCAN+U single point with electric field gradients (32 atoms, 128 k-points, spin-polarised): 76 s on 16 vCPUs (AMD EPYC).", "r²SCAN+U single point (32 atoms, 128 k-points, spin-polarised): 1.9 min on 16 vCPUs (AMD EPYC).", "Together these used 51 vCPU-minutes."]}}